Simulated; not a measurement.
{"material": "AlN with Gd on 16.7% of the cation sites, as a (0001) film at -2% biaxial strain", "series": ["AlN with 8 X on cation sites, in a cell of 48 formula units, as a film at -2% strain: the element X changes", "AlN with n Gd on cation sites, in a cell of 48 formula units, as a film at -2% strain: the number n changes", "AlN with 8 Gd on cation sites, in a cell of 48 formula units, as a film: the strain changes"], "method": "Plane-wave PAW DFT in our DFT code, with static nuclei, in a neutral periodic cell of 48 formula units, Al40Gd8N48. Structures were searched with the learned potential PET-MAD, which also proposed the steps, and relaxed on r²SCAN+rVV10's forces at the k-point (¼, ¼, ¼). Values in r²SCAN, PBEsol and LDA are each relaxed again in that functional, on its own lattice, and HSE06's are single points on the r²SCAN+rVV10 structures. Energies, gaps and charges are taken on four k-points that include Γ, after a search for lower electronic states, which also tries spin in the main method, and in the others if the gap is narrow. A gap is between the last filled and the first empty level there, a defect's included. The smooth cutoff is centred at 570 eV, or 510 eV in HSE06. The film is a bulk cell with no surfaces, whose plane is held at this strain from the same composition's stress-free wurtzite phase (positive is tensile). Its height is free. The cations are in one fixed quasi-random arrangement. The 4f shell of Gd is held in the core. Coordinations are Hoppe's effective ones, with their weighted bond lengths. The layered structure is the wurtzite's own cell, relaxed with each column's mean buckling held at zero, so it needn't be a minimum. Two cells' levels are lined up by the mean electrostatic potential at their N atoms. There is no vibrational, surface or interface energy.", "known_errors": ["The checks against measurements give mean differences, for r²SCAN+rVV10 unless another method is named. Our marks were set beforehand. A value's is in brackets, and changes between compositions or stresses have to be within 50% of their size, with 80% going the right way.", "The lattice constant a, against AlScN and GaScN films: 0.8% off on 13 values (mark 1%); the changes are 31% off; 9 of 9 go the right way. This met our marks.", "The ratio c/a, against AlScN, AlBN, GaScN and ZnMgO films: 0.9% off on 20 values (mark 1.5%); the changes are 33% off; 12 of 12 go the right way. This met our marks.", "The HSE06 gap, against AlScN, AlBN, AlYN and ZnMgO films: 12% off on 13 values (mark 10%); the changes are 39% off; 7 of 8 go the right way. This missed our marks.", "The dopant's share past which rock salt is lower than wurtzite, against where it first appears in films: 33% off on 4 values (mark 25%). This missed our marks. It's 49% against 35 to 40% in AlScN, 37% against 58% in ZnMgO, and 19% against 30% in AlCrN.", "Other dopants weren't checked, nor the effects of vacancies or strain.", "VASP's r²SCAN+rVV10 differs by 1% on 7 energies (of 339 meV per formula unit on average).", "In undoped crystals, on 33 energies (of 350 meV per formula unit on average), the differences from the RPA are 3% for r²SCAN+rVV10, 5% for r²SCAN, 9% for PBEsol, 6% for LDA and 4% for HSE06.", "A doped cell's stress-free phases are searched twice, the second time harder. So a lower form may remain.", "Another quasi-random arrangement of the dopants changed 36 energies between phases by 5% on average, and 27 meV per formula unit at most."], "energy_over_the_wurtzite_phase_meV_per_formula_unit": {"layered hexagonal (held flat)": {"r²SCAN+rVV10": 550.5, "r²SCAN": 542.1, "PBEsol": 517.4, "LDA": 536.0, "HSE06": 542.8, "methods_agree_on_the_sign": "yes"}}, "lowest_of_these": {"r²SCAN+rVV10": "wurtzite", "r²SCAN": "wurtzite", "PBEsol": "wurtzite", "LDA": "wurtzite", "HSE06": "wurtzite"}, "changes": {"from": "AlN with Gd on 16.7% of the cation sites, as a (0001) film at 0% biaxial strain", "the layered hexagonal (held flat) phase's energy over the wurtzite phase's, in meV per formula unit": {"r²SCAN+rVV10": 120.6, "r²SCAN": 112.0, "PBEsol": 130.2, "LDA": 136.8, "HSE06": 117.8, "methods_agree_on_the_sign": "yes"}, "the wurtzite phase's gap, in eV": {"r²SCAN+rVV10": 0.07, "r²SCAN": 0.06, "PBEsol": 0.04, "LDA": 0.1, "HSE06": 0.06, "methods_agree_on_the_sign": "yes"}, "the wurtzite phase's last filled and first empty levels, in eV": {"HSE06": [0.04, 0.1]}}, "phases": {"wurtzite": {"search": "PET-MAD relaxed 17 starts, of which 17 kept this phase, and r²SCAN+rVV10 refined 1.", "r²SCAN+rVV10": {"a_A": 3.163, "c_A": 5.183, "c_over_a": 1.639, "mean_u": 0.3784, "least_and_most_buckling_of_a_column_A": [0.24, 0.77], "volume_per_cation_site_A3": 22.45, "by_element": {"Al": {"coordination": 4.0, "bond_A": 1.892, "bader_charge_e": 2.49}, "Gd": {"coordination": 4.0, "bond_A": 2.218, "bader_charge_e": 1.86}, "N": {"coordination": 3.6, "bond_A": 1.906, "bader_charge_e": -2.39}}, "mean_stress_in_the_plane_GPa": -7.7}, "r²SCAN": {"a_A": 3.168, "c_A": 5.19}, "PBEsol": {"a_A": 3.169, "c_A": 5.185}, "LDA": {"a_A": 3.144, "c_A": 5.144}, "gap_eV": {"r²SCAN+rVV10": 3.78, "r²SCAN": 3.8, "PBEsol": 3.14, "LDA": 3.33, "HSE06": 4.51}}, "layered hexagonal (held flat)": {"r²SCAN+rVV10": {"a_A": 3.163, "c_A": 5.227, "c_over_a": 1.653, "mean_u": 0.5, "least_and_most_buckling_of_a_column_A": [0.0, 0.0], "volume_per_cation_site_A3": 22.64, "by_element": {"Al": {"coordination": 3.4, "bond_A": 1.825, "bader_charge_e": 2.49}, "Gd": {"coordination": 3.8, "bond_A": 2.214, "bader_charge_e": 1.88}, "N": {"coordination": 3.0, "bond_A": 1.833, "bader_charge_e": -2.39}}, "mean_stress_in_the_plane_GPa": -20.3}, "r²SCAN": {"a_A": 3.168, "c_A": 5.298}, "PBEsol": {"a_A": 3.169, "c_A": 5.024}, "LDA": {"a_A": 3.144, "c_A": 4.969}, "gap_eV": {"r²SCAN+rVV10": 2.57, "r²SCAN": 2.48, "PBEsol": 2.41, "LDA": 2.48, "HSE06": 3.21}, "last_filled_and_first_empty_levels'_shifts_from_the_wurtzite_phase_eV": {"HSE06": [0.61, -0.69]}}}, "r²SCAN+rVV10_structure_of_the_wurtzite_phase": {"cell_A": [[9.489, 0.0, 0.0], [0.0, 10.957, 0.0], [0.0, 0.0, 10.365]], "fractional_positions": {"Al": "0.0028 0.0002 0.9976; 0.1612 0.2472 0.9962; 0.9960 0.1612 0.2436; 0.1618 0.4081 0.2428; 0.9920 0.9996 0.4984; 0.1517 0.2519 0.4932; 0.9957 0.1655 0.7476; 0.1609 0.4071 0.7537; 0.0086 0.5045 0.9930; 0.1586 0.7547 0.0046; 0.0044 0.6759 0.2461; 0.1580 0.9267 0.2451; 0.9941 0.5011 0.5089; 0.1514 0.7583 0.5007; 0.9947 0.6686 0.7496; 0.1533 0.9209 0.7551; 0.3279 0.9991 0.9985; 0.4982 0.2520 0.0069; 0.3281 0.1759 0.2421; 0.5106 0.4006 0.2451; 0.5074 0.2452 0.4892; 0.3266 0.1576 0.7522; 0.3286 0.4902 0.0164; 0.4981 0.7522 0.9978; 0.5025 0.9283 0.2544; 0.5097 0.7550 0.5146; 0.5007 0.9197 0.7521; 0.8321 0.2540 0.9890; 0.6716 0.1602 0.2564; 0.6753 0.9957 0.4988; 0.8328 0.2481 0.5083; 0.6668 0.1603 0.7390; 0.8414 0.4190 0.7506; 0.6674 0.5020 0.9996; 0.8445 0.7503 0.9932; 0.8431 0.9194 0.2553; 0.6764 0.5000 0.5149; 0.8354 0.7483 0.5098; 0.6760 0.6728 0.7529; 0.8402 0.9147 0.7448", "Gd": "0.3310 0.0081 0.4969; 0.5097 0.3945 0.7577; 0.3294 0.6723 0.2422; 0.3304 0.4878 0.4816; 0.3241 0.6715 0.7540; 0.6703 0.0046 0.0003; 0.8482 0.4118 0.2551; 0.6704 0.6773 0.2539", "N": "0.9974 0.0041 0.1824; 0.1557 0.2462 0.1800; 0.9918 0.1629 0.4339; 0.1245 0.4064 0.4213; 0.9968 0.0056 0.6836; 0.1616 0.2438 0.6847; 0.9970 0.1651 0.9326; 0.1669 0.4111 0.9390; 0.0304 0.5195 0.1729; 0.1470 0.7716 0.1819; 0.9949 0.6629 0.4358; 0.1404 0.9135 0.4254; 0.0061 0.5016 0.6943; 0.1349 0.7670 0.6810; 0.0057 0.6661 0.9318; 0.1644 0.9176 0.9407; 0.3306 0.0074 0.1950; 0.5068 0.2358 0.1884; 0.3273 0.2031 0.4218; 0.5383 0.4049 0.4314; 0.3247 0.9921 0.7112; 0.4925 0.2096 0.6660; 0.3325 0.1685 0.9405; 0.4960 0.4184 0.9681; 0.3368 0.4677 0.2032; 0.5014 0.7828 0.1709; 0.3316 0.6928 0.4694; 0.5218 0.9084 0.4352; 0.3185 0.4813 0.6921; 0.5222 0.7616 0.6936; 0.3276 0.6601 0.9804; 0.4792 0.9091 0.9306; 0.6741 0.9981 0.2154; 0.8294 0.2262 0.1715; 0.6741 0.1618 0.4411; 0.8342 0.4141 0.4717; 0.6725 0.9959 0.6916; 0.8316 0.2503 0.6920; 0.6589 0.1957 0.9178; 0.8391 0.4216 0.9410; 0.6563 0.4922 0.1773; 0.8563 0.7651 0.1752; 0.6690 0.6638 0.4689; 0.8355 0.9099 0.4424; 0.6864 0.5108 0.6970; 0.8366 0.7515 0.6917; 0.6694 0.6702 0.9428; 0.8568 0.9081 0.9251"}}, "run_times": ["one phase's search with PET-MAD, and its r²SCAN+rVV10 relaxations in our DFT code (96 atoms): 171 s on 4 vCPUs (AMD EPYC).", "one phase's search with PET-MAD, and its r²SCAN+rVV10 relaxations in our DFT code (96 atoms): 135 s on 8 vCPUs (AMD EPYC).", "one phase's r²SCAN+rVV10 relaxations in our DFT code as a clamped film, with starts and steps from PET-MAD (96 atoms): 162 s on 8 vCPUs (AMD EPYC).", "one route's r²SCAN+rVV10 relaxations and elastic bands in our DFT code, with starts and steps from PET-MAD (96 atoms): 1,721 s on 8 vCPUs (Intel Xeon).", "r²SCAN+rVV10 single points in our DFT code, with a search for lower electronic states and Bader charges (96 atoms): 571 s on 8 vCPUs (Intel Xeon).", "the phases, bands and saddle relaxed again in r²SCAN, in our DFT code, with steps from PET-MAD (96 atoms): 3,485 s on 8 vCPUs (Intel Xeon).", "r²SCAN single points in our DFT code, with a search for lower electronic states (96 atoms): 407 s on 8 vCPUs (Intel Xeon).", "the phases, bands and saddle relaxed again in PBEsol, in our DFT code, with steps from PET-MAD (96 atoms): 613 s on 8 vCPUs (Intel Xeon).", "PBEsol single points in our DFT code, with a search for lower electronic states (96 atoms): 214 s on 8 vCPUs (Intel Xeon).", "the phases, bands and saddle relaxed again in LDA, in our DFT code, with steps from PET-MAD (96 atoms): 538 s on 8 vCPUs (Intel Xeon).", "LDA single points in our DFT code, with a search for lower electronic states (96 atoms): 209 s on 8 vCPUs (Intel Xeon).", "HSE06 single points in our DFT code, with a search for lower electronic states (96 atoms): 1,591 s on 16 vCPUs (Intel Xeon)."]}